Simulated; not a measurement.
{"formula": "Ni2PdGe2", "space_group": "Pm", "property": "Bader charges", "method": {"name": "r²SCAN, with Bader's analysis of the density", "program": "our DFT code", "known_error": "In our tests on over 100 crystals, our DFT code's and VASP's mean charges of an element differed by 0.01 e in the median, and by about 0.3 e at most, in perchlorates, where our DFT code's match a calculation with all the electrons."}, "notes": ["Sites are numbered by element in the order of the structure's list, and are given only where an element's atoms differ by 0.05 e or more.", "A Bader charge is not an oxidation state: in a salt it's usually smaller, and in an alloy it also counts how the atoms share the space.", "Our own script averages the atoms' charges, and gives any maximum of the density on a bond between two like atoms of a non-metal or metalloid to those atoms.", "Electrons between the atoms, as in an electride, count as an atom's unless the density has a maximum there."], "values": {"mean_charges_e": {"Ni": -0.07, "Pd": -0.31, "Ge": 0.22}, "charges_of_unlike_sites_e": {"Ni1": -0.08, "Ni2": -0.02, "Ni3": -0.16, "Ni4": -0.02, "Ge1": 0.17, "Ge2": 0.26, "Ge3": 0.2, "Ge4": 0.25}, "mean_basin_volumes_Å3": {"Ni": 11.6, "Pd": 15.8, "Ge": 14.0}}, "structure": {"cell": {"a": 5.294, "b": 3.671, "c": 6.914, "beta": 95.2}, "sites": [["Ni", "1a", 0, 0, 0], ["Ni", "1a", 0.3352, 0, 0.6652], ["Ni", "1b", 0.0442, 0.5, 0.5023], ["Ni", "1b", 0.5279, 0.5, 0.4096], ["Pd", "1a", 0.5006, 0, 0.0631], ["Pd", "1b", 0.7134, 0.5, 0.799], ["Ge", "1a", 0.2182, 0, 0.3229], ["Ge", "1a", 0.7673, 0, 0.5658], ["Ge", "1b", 0.226, 0.5, 0.8557], ["Ge", "1b", 0.8246, 0.5, 0.1764]], "relaxed_in": "r²SCAN", "starting_structure": "a calculated one from the Alexandria database"}, "ground_state": {"method": "r²SCAN", "program": "our DFT code", "energy_above_hull_meV_per_atom": 92, "magnetic_order": "none"}, "run_times": {"this_property": ["Our DFT code, r²SCAN single point with Bader charges (10 atoms, 660 k-points): 75 s on 16 vCPUs (Intel Xeon)."]}}